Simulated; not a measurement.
{"formula": "ScCo4Sn2Ge4", "space_group": "I-42m", "property": "electric field gradients and quadrupole couplings", "method": {"name": "r²SCAN", "program": "dft", "known_error": "In our tests on 74 crystals, 83 quadrupole couplings of various elements lay typically 10% from the measured ones, and within 25% four times in five, though small ones can be far off."}, "notes": ["The gradients are for atoms at rest. Vzz is the tensor's principal value of largest size. A coupling is the size of eQVzz/h, for the isotope's tabulated quadrupole moment Q (Stone, IAEA, INDC(NDS)-0833, 2021).", "Spin–orbit coupling is left out, which can move the gradients at and beside Sn. In our tests it moved some heavy elements' by next to nothing, and Bi's in Bi₂Se₃ by over half.", "The remaining notes are on the crystal's structure and ground state.", "r²SCAN puts the magnetic metals Cr, Fe and Co too low in energy beside many of their compounds, so one that has been made can seem unstable, most of all where that element is among its competing phases. r²SCAN puts grey tin, the reference for Sn, about 0.1 eV per atom too far below white tin, the metal (against the real difference in Mehl et al., arXiv:2010.07168). So a metal's formation energy can be about 0.1 eV too high for each Sn atom, as our fit to measured intermetallics also finds, with a wide scatter. That changes its energy above the hull only where elemental Sn is a competing phase."], "caution": "Some of these results are doubtful; see the notes after them.", "structure": {"cell": {"a": 6.482, "c": 8.317}, "sites": [["Sc", "2a", 0, 0, 0], ["Co", "8i", 0.1708, 0.1708, 0.4113], ["Sn", "4c", 0, 0.5, 0], ["Ge", "8i", 0.1688, 0.1688, 0.7028]], "relaxed_in": "r²SCAN", "starting_structure": "a calculated one from the Open Quantum Materials Database"}, "values": {"sites": {"Sc": {"Vzz_1e21_V_per_m2": 2.22, "asymmetry": 0.0, "Vzz_axis": "along c", "isotope": "45Sc", "quadrupole_coupling_size_MHz": 11.8, "highest_NQR_line_MHz": 2.53}, "Co": {"Vzz_1e21_V_per_m2": -2.32, "asymmetry": 0.41, "isotope": "59Co", "quadrupole_coupling_size_MHz": 23.6, "highest_NQR_line_MHz": 4.96}, "Sn": {"Vzz_1e21_V_per_m2": 27.6, "asymmetry": 0.28}, "Ge": {"Vzz_1e21_V_per_m2": -15.7, "asymmetry": 0.07, "isotope": "73Ge", "quadrupole_coupling_size_MHz": 74.2, "highest_NQR_line_MHz": 12.4}}}, "ground_state": {"method": "r²SCAN", "program": "dft", "energy_above_hull_meV_per_atom": 86, "magnetic_order": "none"}, "notes_on_the_results": {"notes": ["At Co, Sn and Ge, a coarser mesh of k-points may change the gradient by up to a quarter, or by 0.04 × 10²¹ V/m² where it is small."]}, "run_times": {"this_property": ["r²SCAN single point with electric field gradients (11 atoms, 1,152 k-points): 23 s on 16 vCPUs (AMD EPYC).", "r²SCAN single point with electric field gradients (11 atoms, 8×8×8 k-mesh): 33 s on 4 vCPUs (AMD EPYC).", "Together these used 8.3 vCPU-minutes."]}}